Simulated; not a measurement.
{"formula": "Mn6AlGe", "space_group": "P4/mmm", "property": "magnetic moments under pressure", "method": {"name": "r²SCAN, from cells of slightly less and more volume with the shape and atoms relaxed, at 0 K", "program": "dft", "known_error": "In our tests of r²SCAN on three strongly magnetic metals, the net moment's fall with pressure was within 12% of the measured one in two of them, but three times too small in YFe₂, and in 29 crystals whose d ln m/d ln V was 1 or more, another meta-GGA found no magnetic order in half, and typically differed by a factor of two in the rest."}, "notes": ["r²SCAN can give V, Cr or Mn moments that are too large, or that the real metal lacks, and may then make it far too soft. In one test, on ten metals in which a third or more of the atoms were of those elements and had at least 1 μB, three bulk moduli were 24 to 43% below the measured ones, and the rest within 18%.", "The remaining notes are on the crystal's structure and ground state.", "r²SCAN can give a metal moments that are too large, or that the real one lacks, and can choose the wrong order.", "r²SCAN's large moments on Mn made several metals' volumes over 5% too large in our tests."], "caution": "The crystal's structure or ground state is in some doubt; see the notes after the results.", "values": {"log_moment_slope_with_log_volume": 0.97, "hydrostatic_bulk_modulus_GPa": 95.7}, "structure": {"cell": {"a": 3.748, "c": 7.735}, "sites": [["Mn", "1a", 0, 0, 0], ["Mn", "1b", 0, 0, 0.5], ["Mn", "4i", 0, 0.5, 0.2509], ["Al", "1c", 0.5, 0.5, 0], ["Ge", "1d", 0.5, 0.5, 0.5]], "relaxed_in": "r²SCAN", "starting_structure": "a guess, made by putting other elements into another crystal's structure, and relaxing or resizing it with learned potentials"}, "ground_state": {"method": "r²SCAN", "program": "dft", "energy_above_hull_meV_per_atom": 27, "magnetic_order": "ferrimagnetic"}, "notes_on_the_results": {"notes": ["With 2% less and more volume (steps of 0.02 in ln V), and the shape and atoms relaxed, in the same magnetic order, the pressure changes by +2.03 and −1.80 GPa, which is a bulk modulus of 95.7 GPa. Each 1% of volume changes a by 0.36% and c by 0.27%.", "The integral of the spin density's size, which is 2.58 μB per atom, changes by −1.93% when squeezed and by +1.94% when stretched, so d ln m/d ln V is 0.97. The net moment changes by −0.007 and +0.014 μB per formula unit.", "The remaining notes are on the crystal's structure and ground state.", "In its magnetic order, a distortion shifts atoms by up to 0.02 Å, which is averaged out in the structure that is given."]}, "run_times": {"this_property": ["r²SCAN relaxation in a fixed cell, 6 runs (8 atoms, 800 k-points, spin-polarised): from 18 s (1 step) to 28 s (3 steps) on 16 vCPUs (AMD EPYC), summing to 2.3 min."]}}